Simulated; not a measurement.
{"formula": "CaMgF4", "space_group": "P4/nbm", "property": "spin–orbit splittings at the band edges", "method": {"name": "r²SCAN with spin–orbit coupling", "program": "dft", "known_error": "In our tests on 11 semiconductors with no atom heavier than tellurium, r²SCAN's split-off energies were typically 5% under the measured ones (in Carrier and Wei, arXiv:cond-mat/0403409), while its gaps are usually too narrow, and its spin splittings have had only one test against measurement (Sakano et al., arXiv:1205.3005)."}, "notes": ["The bands, and so the gap, were made self-consistent with spin–orbit coupling, with no atom moved.", "The crystal has an inversion, which with time reversal keeps every level twofold, so no band's spins are split.", "The remaining notes are on the crystal's structure and ground state.", "The gap of a halide in r²SCAN is typically 25 to 35% too narrow, by our tests."], "caution": "The crystal's structure or ground state is in some doubt; see the notes after the results.", "structure": {"origin_choice": 2, "cell": {"a": 5.349, "c": 5.132}, "sites": [["Ca", "2a", 0.25, 0.25, 0], ["Mg", "2d", 0.75, 0.25, 0.5], ["F", "8m", 0.0581, 0.9419, 0.2551]], "relaxed_in": "r²SCAN", "starting_structure": "a calculated one from the Alexandria database"}, "values": {"r²SCAN_gap_without_the_coupling_eV": 7.93, "r²SCAN_gap_with_the_coupling_eV": 7.92, "valence_top_at": "Γ", "conduction_bottom_at": "Γ", "valence_spin_splitting_meV": 0, "valence_spin_splitting_coefficient_α_eV_Å": 0, "conduction_spin_splitting_meV": 0, "conduction_spin_splitting_coefficient_α_eV_Å": 0}, "ground_state": {"method": "r²SCAN", "program": "dft", "energy_above_hull_meV_per_atom": 55, "magnetic_order": "none"}, "notes_on_the_results": {"notes": ["Without the coupling, neither edge is a threefold level that lies clear of the other bands, so no split-off energy is given.", "The remaining notes are on the crystal's structure and ground state.", "Another structure of this formula, one from Alexandria in space group C2/c, lies 18 meV per atom below the crystal."]}, "run_times": {"this_property": ["r²SCAN+SOC single point with band energies (12 atoms, 54 k-points, with a search for the band edges over many further k-points): 11 s on 16 vCPUs (AMD EPYC)."]}}